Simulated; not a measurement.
{"formula": "YMg5Ni", "space_group": "Cmcm", "property": "optical response and colour of a metal", "method": {"name": "r²SCAN", "program": "dft", "known_error": "In our tests on 21 metals, its reflectance near 633 nm missed the measured one by 4 percentage points in the median, but by 19 to 28 in copper, TiN and AuAl₂, and in an earlier test by 38 in VN."}, "notes": ["The spectrum is that of independent particles, without local fields or spin–orbit coupling. The free electrons' damping isn't calculated, but taken as 0.1 eV. The transitions between bands are smeared by 0.1 eV, and their lifetimes, which would smooth peaks and dips, are left out.", "A reflectance is a flat surface's at normal incidence, and the colour is that of its mirror reflection in daylight. They and ε are means over polarisations. The film is free-standing and has that mean ε, and the sunlight is AM1.5G. The sphere is far smaller than the wavelength, and a value for a range is a mean over photon energy.", "The lowest plasmon is taken as the first energy at which ε₁ rises through zero with an ε₂ under 2, or under 5 if that zero is sharp. The strongest peak of energy loss can lie far higher. Over 8 eV ε₁ often grazes zero, so the plasmon can be many eV wide, and another zero could have counted. Its energy hasn't been tested against measurement."], "structure": {"cell": {"a": 4.277, "b": 9.955, "c": 14.022}, "sites": [["Y", "4c", 0, 0.1073, 0.25], ["Mg", "4a", 0, 0, 0], ["Mg", "8f", 0, 0.2971, 0.5769], ["Mg", "8f", 0, 0.3981, 0.1431], ["Ni", "4c", 0, 0.8144, 0.25]], "relaxed_in": "r²SCAN", "starting_structure": "a guess, made by putting other elements into another crystal's structure, and relaxing or resizing it with learned potentials"}, "values": {"unscreened_plasma_energy_of_free_electrons_eV": 4.16, "least_unscreened_plasma_energy_over_polarisations_eV": 3.27, "polarisation_of_plasmon_and_onset": "along a", "lowest_plasmon_eV": 11.7, "interband_onset_eV": null, "reflectance_percent": {"450 nm": 71, "550 nm": 72, "633 nm": 70, "650 nm": 70}, "permittivity_at_633_nm": {"ε1": -15, "ε2": 21}, "interband_ε2": {"0.5 eV": 101, "0.75 eV": 81, "1 eV": 56, "1.25 eV": 36, "1.5 eV": 24, "2 eV": 20, "3 eV": 7.6, "5 eV": 2.4}, "plasmonic_quality_−ε1/ε2_at_633_nm": 0.71, "colour_CIELAB": {"L*": 88, "a*": -1, "b*": 1, "C*": 1}, "sunlight_absorbed_by_an_opaque_piece_percent": 26, "daylight_through_a_10_nm_film_percent": 22, "width_of_hyperbolic_range_eV": 0.0, "absorption_of_a_small_sphere_in_water_um2_per_um3": {"400 to 700 nm": 15, "700 to 1350 nm": 3.5}, "mean_interband_ε2_from_800_to_2500_nm": 58}, "ground_state": {"method": "r²SCAN", "program": "dft", "energy_above_hull_meV_per_atom": 0, "magnetic_order": "none"}, "notes_on_the_results": {"notes": ["The free electrons' plasma energy is 4.16 eV (4.9 along a, 3.3 along b and 4.1 along c). The plasmon is given for light polarised along a, where the crystal conducts best. With the transitions between bands, the lowest plasmon lies at 11.70 eV, where that polarisation's ε₁ rises through zero and ε₂, with the free electrons' part, is 0.28.", "For light polarised along a, the ε₂ of the transitions between bands is already over 1 at 0.3 eV, the lowest energy that is looked at, so no onset is given. A clear window, in which it stays under 1 just above the plasmon, is looked for only where the plasmon lies under 5 eV.", "At 633 nm, depending on the polarisation, it reflects 70% along a, 73% along b and 67% along c, a contrast of 6 points.", "The absorption of a small sphere of it in water has no strong, clear peak between 0.5 and 5 eV, but rises to 214 μm² per μm³ by 5 eV. The sphere's plasmon needs ε₁ near −3.5 and a small ε₂.", "From 0.31 eV to 0.61 eV, ε₁ is negative for one polarisation and positive for another. But to count as hyperbolic it has to be larger in size than ε₂ in both, and no such range is 0.05 eV wide. Within that stretch it comes nearest at 0.44 eV, where ε is −127 + 127i along a, 31 + 142i along b and −67 + 104i along c."]}, "run_times": {"this_property": ["r²SCAN single point with independent-particle optics (14 atoms, 240 k-points, 120-point k-mesh for the optics, 186 bands, k·p interpolation between the k-points): 3.1 min on 4 vCPUs (AMD EPYC)."]}}